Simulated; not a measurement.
{"formula": "Y3RhSi3", "space_group": "Pnma", "property": "magnetic ground state among collinear orders", "method": {"name": "r²SCAN", "program": "dft", "known_error": "On metals with no moment on V to Ni or in an f shell in our tests, it told rightly whether a magnet has a net moment or is an antiferromagnet in 4 of 7, gave moments to 7 of 18 that have no magnetic order, and made weak magnets' moments several times too large. Its competing phases and elements may have used any of our builds. Put on one zero, their energies agreed within 0.13 meV per atom in nine of ten, but about one magnetic run in fifty ended in another state."}, "notes": ["The moments are spins alone, and a site's is that within a sphere whose radius is about 0.4 of its atom's shortest bond.", "A label such as Y1 counts that element's sites, in the structure's order."], "caution": "Some of these results are doubtful; see the notes after them.", "values": {"magnetic_order": "antiferromagnetic", "kind_of_order_is_decided_in_this_method": true, "net_moment_μB_per_formula_unit": 0.0, "site_moments_μB": {"Y1": [0.01, -0.01, 0.0], "Y2": [0.09, -0.09, 0.02, -0.02], "Y3": [0.03, -0.03, 0.01, -0.01], "Rh": [0.01, -0.01], "Si1": [0.01, -0.01, 0.0], "Si3": [0.01, -0.01, 0.0]}, "list_of_orders": [{"order": "the ground state's order", "energy_meV_per_magnetic_atom": -9.3}, {"order": "spins opposed in all of the Y2–Y2 pairs at 6.79 Å", "energy_meV_per_magnetic_atom": -6.0}, {"order": "an opposed order", "energy_meV_per_magnetic_atom": -2.7}, {"order": "parallel spins", "energy_meV_per_magnetic_atom": 0}, {"order": "spins opposed in all of the Rh–Y3 pairs at 3.22 Å and all of the Y2–Y2 pairs at 6.79 Å", "energy_meV_per_magnetic_atom": 2.3}]}, "structure": {"cell": {"a": 12.376, "b": 4.228, "c": 10.673}, "sites": [["Y", "4c", 0.0217, 0.25, 0.1187], ["Y", "4c", 0.1032, 0.25, 0.4193], ["Y", "4c", 0.3016, 0.25, 0.1621], ["Rh", "4c", 0.1828, 0.25, 0.8894], ["Si", "4c", 0.0414, 0.25, 0.7026], ["Si", "4c", 0.3213, 0.25, 0.5112], ["Si", "4c", 0.3409, 0.25, 0.7463]], "relaxed_in": "r²SCAN", "starting_structure": "a guess, made by putting other elements into another crystal's structure, and relaxing or resizing it with learned potentials"}, "ground_state": {"method": "r²SCAN", "program": "dft", "energy_above_hull_meV_per_atom": 11}, "notes_on_the_results": {"notes": ["By their coarse meshes of k-points, the list's energies can be several meV off.", "The crystal lies 11 meV per atom above another structure of this formula, one from the Materials Project in space group C2/m.", "Spins are parallel out to 8.46 Å, and opposed in all of the Y2–Y2 pairs at 9.55 Å and in none at 10.19 Å. Each spin is spread over several atoms or lies between them. The spin density's absolute value adds up to 0.43 μB per formula unit, and the moments within atomic spheres, without their signs, to 0.11. The state that counts as parallel spins has a net moment of 0.32 μB per formula unit. DFT often gives a metal weak moments that the real one lacks, so this one's may not be real.", "This is the lowest state found from 19 collinear starts. The list's distances and energies, per magnetic atom, are from rougher runs with fewer k-points, on the structure relaxed from parallel spins. With the full k-points, and relaxed only where that promised a gain, this state lies 8.3 meV per magnetic atom below parallel spins. Relaxing this order promised next to no gain, so its structure is the one to which the parallel start relaxed. Most of the moment lies outside the spheres of the atoms that count as magnetic, so these energies aren't couplings between those atoms' spins. The list leaves out the starts that lost their opposed spins, or that were compared only on other k-points, and some higher states. The atoms that count as magnetic here are 1/6 of the Y."]}}